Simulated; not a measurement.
{"formula": "La2Mg15Al2", "space_group": "R-3m", "property": "Bader charges", "method": {"name": "r²SCAN, with Bader's analysis of the density", "program": "our DFT code", "known_error": "In our tests on over 100 crystals, our DFT code's and VASP's mean charges of an element differed by 0.01 e in the median, and by about 0.3 e at most, in perchlorates, where our DFT code's match a calculation with all the electrons."}, "notes": ["Sites are numbered by element in the order of the structure's list, and are given only where an element's atoms differ by 0.05 e or more.", "A Bader charge is not an oxidation state: in a salt it's usually smaller, and in an alloy it also counts how the atoms share the space.", "Our own script averages the atoms' charges, and gives any maximum of the density on a bond between two like atoms of a non-metal or metalloid to those atoms.", "Electrons between the atoms, as in an electride, count as an atom's unless the density has a maximum there."], "values": {"mean_charges_e": {"La": 1.13, "Mg": 0.97, "Al": -1.72}, "charges_of_unlike_sites_e": {"Mg1": 1.16, "Mg2": 0.91, "Mg3": 0.92}, "mean_basin_volumes_Å3": {"La": 30.1, "Mg": 12.6, "Al": 38.1}, "electrons_outside_the_atoms_per_formula_unit": 13.32}, "structure": {"cell": {"a": 10.201, "c": 15.06}, "sites": [["La", "6c", 0, 0, 0.3233], ["Mg", "9d", 0.5, 0, 0.5], ["Mg", "18f", 0.2974, 0, 0], ["Mg", "18h", 0.1646, 0.8354, 0.4872], ["Al", "6c", 0, 0, 0.0925]], "relaxed_in": "r²SCAN", "starting_structure": "a calculated one from the Alexandria database"}, "ground_state": {"method": "r²SCAN", "program": "our DFT code", "energy_above_hull_meV_per_atom": 43, "magnetic_order": "none"}, "notes_on_the_results": {"notes": ["The density has maxima away from the nuclei, whose 13.32 electrons per formula unit belong to no atom.", "The basins leave out 28% of the cell, where the density is under 0.001 electrons per bohr³ or belongs to no atom."]}, "run_times": {"this_property": ["Our DFT code, r²SCAN single point with Bader charges (19 atoms, 200 k-points): 54 s on 16 vCPUs (AMD EPYC)."]}}